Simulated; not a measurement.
{"formula": "Sc4GeC2", "space_group": "Cmcm", "property": "magnetic ground state among collinear orders", "method": {"name": "r²SCAN", "program": "dft", "known_error": "On metals with no moment on V to Ni or in an f shell in our tests, it told rightly whether a magnet has a net moment or is an antiferromagnet in 4 of 7, gave moments to 7 of 18 that have no magnetic order, and made weak magnets' moments several times too large. Its competing phases and elements may have used any of our builds. Put on one zero, their energies agreed within 0.13 meV per atom in nine of ten, but about one magnetic run in fifty ended in another state."}, "notes": ["The moments are spins alone, and a site's is that within a sphere whose radius is about 0.4 of its atom's shortest bond.", "A label such as Sc2 counts that element's sites, in the structure's order.", "The polarisation is averaged over about 0.1 eV.", "r²SCAN can give a metal moments that are too large, or that the real one lacks, and can choose the wrong order."], "caution": "Some of these results are doubtful; see the notes after them.", "values": {"magnetic_order": "ferromagnetic", "kind_of_order_is_decided_in_this_method": false, "net_moment_μB_per_formula_unit": 0.64, "magnetisation_T": 0.065, "site_moments_μB": {"Sc2": 0.14, "Sc3": 0.05}, "spin_polarisation_at_fermi_level_percent": 75, "list_of_orders": [{"order": "parallel spins", "energy_meV_per_magnetic_atom": 0}, {"order": "no moments", "energy_meV_per_magnetic_atom": 97}]}, "structure": {"cell": {"a": 3.404, "b": 11.342, "c": 11.8}, "sites": [["Sc", "4a", 0, 0, 0], ["Sc", "4c", 0, 0.425, 0.25], ["Sc", "8f", 0, 0.2617, 0.6031], ["Ge", "4c", 0, 0.1129, 0.25], ["C", "8f", 0, 0.365, 0.0603]], "relaxed_in": "r²SCAN", "starting_structure": "a calculated one from the Alexandria database"}, "ground_state": {"method": "r²SCAN", "program": "dft", "energy_above_hull_meV_per_atom": 40}, "notes_on_the_results": {"notes": ["A rougher run with slight opposed spins ended close enough in energy to parallel spins that those may not be the lowest, so the kind of order isn't decided.", "By their coarse meshes of k-points, the list's energies can be several meV off.", "This is the lowest state found from seven collinear starts. The list's distances and energies, per magnetic atom, are from rougher runs with fewer k-points, on the structure relaxed from parallel spins. With the two compared states relaxed and with the full k-points, the best other state lies 100 meV per magnetic atom higher. Most of the moment lies outside the spheres of the atoms that count as magnetic, so these energies aren't couplings between those atoms' spins. One rougher run, whose opposed spins are slight within the atomic spheres, ended 10.5 meV per magnetic atom above parallel spins, and isn't counted among the other states. So parallel spins may lead by less or not at all. The atoms that count as magnetic here are 1/4 of the Sc."]}}